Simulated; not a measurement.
{"formula": "MgP4", "space_group": "P4_12_12", "property": "band gap under pressure", "method": {"name": "r²SCAN, from cells of slightly less and more volume with the shape and atoms relaxed, at 0 K", "program": "dft", "known_error": "In our tests of r²SCAN on nine mostly stiff crystals without moments, the gap's dE/d ln V was on average 1.0 eV from the measured one and its dE/dP 7 meV per GPa, though a soft crystal's error per GPa can be many times that."}, "notes": ["The remaining notes are on the crystal's structure and ground state.", "The gap in r²SCAN is typically 20 to 30% too narrow, by our tests."], "structure": {"cell": {"a": 5.135, "c": 14.955}, "sites": [["Mg", "4a", 0.2019, 0.2019, 0], ["P", "8b", -0.0006, 0.0978, 0.6248], ["P", "8b", 0.0843, 0.6836, 0.8003]], "relaxed_in": "r²SCAN", "starting_structure": "a guess, made by putting other elements into another crystal's structure, and relaxing or resizing it with learned potentials"}, "values": {"gap_slope_with_pressure_meV_per_GPa": -18.1, "gap_slope_with_log_volume_eV": 1.14, "least_direct_gap_slope_with_log_volume_eV": 1.37, "hydrostatic_bulk_modulus_GPa": 63.1}, "ground_state": {"method": "r²SCAN", "program": "dft", "energy_above_hull_meV_per_atom": 0, "band_gap_eV": 1.67, "magnetic_order": "none"}, "notes_on_the_results": {"notes": ["With 2% less and more volume (steps of 0.02 in ln V), and the shape and atoms relaxed, the pressure changes by +1.32 and −1.21 GPa, which is a bulk modulus of 63.1 GPa. Each 1% of volume changes a by 0.36% and c by 0.27%.", "The r²SCAN gap changes by −23 meV when squeezed and by +22 meV when stretched, so dE/d ln V is 1.14 eV and dE/dP is −18.1 meV per GPa.", "The least direct gap changes by −28 meV when squeezed and by +27 meV when stretched, so its dE/d ln V is 1.37 eV and its dE/dP is −21.7 meV per GPa."]}, "run_times": {"this_property": ["r²SCAN relaxation in a fixed cell, 5 runs (20 atoms, 100 k-points): from 9 s (1 step) to 17 s (4 steps) on 16 vCPUs (AMD EPYC), summing to 69 s.", "r²SCAN single point with band energies, 3 runs (20 atoms, 32 k-points, bands at 32 k-points): 9 to 11 s each on 16 vCPUs (AMD EPYC), summing to 30 s.", "Together these used 26 vCPU-minutes."]}}